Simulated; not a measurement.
{"defect": "interstitial H", "place": "0.4 Å into the amorphous SiO₂ from interface 1, monoclinic ZrO₂(001) under amorphous SiO₂", "stack": "monoclinic ZrO₂(001) on amorphous SiO₂", "series": ["interstitial H in a stack of monoclinic ZrO₂(001) on amorphous SiO₂, by its depth at interface 1, monoclinic ZrO₂(001) under amorphous SiO₂"], "model": "The clean cell has 267 atoms and is 11.6 × 11.7 Å in the plane. It repeats 13 Å of monoclinic ZrO₂ and 14 Å of amorphous SiO₂, with no vacuum. The periodic stack has 13 Å of monoclinic ZrO₂(001), at its own lattice, and 14 Å of amorphous SiO₂, with two abrupt interfaces and no hydrogen. The glass was melted and quenched between the crystal's faces, with springs to keep the crystal whole, on the learned potential NEP89, and then annealed on the learned potential PET-MAD, while a restraint kept the layers from polarising along the normal. This one was chosen from 8 that r²SCAN relaxed, by their energies, gaps, built-in fields and odd coordinations. It was made with Hf, of which Zr then replaced all. r²SCAN aged it by keeping whichever of 419 local disturbances lowered it, and relaxed its atoms and its period. It is one model of many possible local structures.", "method": "Plane-wave PAW DFT in our DFT code, with waves that fade out about a cutoff of 510 eV and end at 561, the one k-point (¼, ¼, ¼) and 0.01 eV of Gaussian smearing. The meta-GGA r²SCAN and the screened hybrid HSE06 each relaxed all the atoms, at a fixed lattice. The learned potential PET-MAD, which knows no charge, relaxed 74 starts near this site and proposed 26 forms. Rough neutral single points, and then the relaxed states' orbitals, suggested which charges could be stable with the Fermi level between about -0.5 and 6.8 eV on HSE06's scale below. No charge past ±4 was tried, nor past ±2 in a cell that differs from the clean one only by an O atom or an added H. r²SCAN relaxed the likeliest forms, and some that were built by rule, with the charge +1, 0 or −1. In each charge that it held, it also relaxed any new form among the lowest two that another learned potential found from those forms and 32 or more distortions. That search had two rounds, whose starts and forms are counted together, repeats included. The second had more and other distortions, and handed up to twice as many forms to r²SCAN. HSE06 relaxed the lowest of them and further starts, with the charge +1, 0 or −1. Each charge's lowest state was then solved again, in every functional, with a free spin and a search for lower electronic states. A charge counts only if it stays at the defect. Its periodic images are removed by this study's own solution of Komsa and Pasquarello's model, with a Gaussian charge and a fitted dipole between layers of calculated permittivity, lined up at the far atoms. As a check, HSE06 relaxed each state again in a cell of twice the area, without that search. A layer's band edges are calculated apart, in the same functional on a k-mesh, and lined up by the potential at its inner atoms. They are the bulk material's, and lack a thin layer's confinement, though a monolayer's are those of the lone sheet. A crystal's have r²SCAN's shift from spin–orbit coupling, which nothing else has, and a glass's lie in the tails of its bands. No energy has vibrations or temperature.", "known_errors": "Against 10 measured levels of dangling bonds at Si and SiC under SiO₂, HSE06 was 0.58 eV off on average (28% of the gap). That failed our check, as it did no better between like cases than predicting no change. On Si its +1/0 levels were on average 0.31 eV too low (28%), and its 0/−1 levels 0.13 eV too high (12%). On SiC those of a C adatom over a second-layer C, which may not be the measured centre, were 2.01 eV too high (62%). Against 46 measured levels of main-group defects in bulk crystals, placed in the middle of such stacks' channels, HSE06 gave a value for 43, and was 0.13 eV off on average (7% of the gap). That missed our marks, but beat predicting no change between like cases. Against 24 measured levels of transition metals placed likewise, HSE06 was 0.18 eV off on average (13% of the gap). That passed our check. Against 9 measured levels in insulators, which are less surely assigned, HSE06 gave a value for 7, and was 0.54 eV off on average (8% of the insulator's calculated gap), mostly too low. That missed our marks, but beat predicting no change between like cases. Against 36 measured valence offsets at insulators, HSE06 was 0.73 eV off on average (36% of their size), mostly too low. That missed our marks, but beat predicting no change between like cases. HSE06's isotropic hyperfine couplings were a median of 22% from 9 measured ones. That missed our marks, but beat predicting no change between like cases. A 4×4 k-mesh moved r²SCAN's formation energies of seven defects by up to 0.03 eV (about 1%) in a stack on Si that is 12 Å wide, and a Si vacancy's by 0.18 eV (about 5%) in one of 11 Å. The search for forms had one round unless the method says two, and it can miss a lower one, above all in a glass. After one round, a harder search put some charge over 0.1 eV lower in r²SCAN in 18 of 70 random defects, by 0.55 eV on average (19% of those formation energies) and up to 1.3. After two, a third round did so in 8 of 50 others, by 0.47 eV on average (23% of those formation energies) and up to 1.0. A state with fewer than two unpaired electrons had our DFT code's light search for lower electronic states, and its standard one lowered none of 180 such states. In 139 defects, VASP's r²SCAN levels on the same structures differed by 0.02 eV on average (0.8% of the first layer's HSE06 gap).", "notes": ["In HSE06's charge 0 the H is no atom or hydride, but still a proton on an anion, and each electron beyond charge +1 lies on the stack's own atoms beside it.", "The defect may have further levels in its own layer's wider gap, since a charge whose orbital lies in the bands of monoclinic ZrO₂ can't be kept on it here.", "In charge −1 it lies 1.2 Å into the monoclinic ZrO₂ from interface 1, monoclinic ZrO₂(001) under amorphous SiO₂."], "conventions": "Edges, levels and orbitals count from each functional's own valence edge of monoclinic ZrO₂, where that layer comes nearest to the defect. A formation energy has the Fermi level there, and exchanges atoms with H₂ molecules. Atoms keep their numbers in the clean stack. The near atoms' places count from the defect's centre, with z across the layers. Each is at its periodic image nearest that, so a bond may cross the cell's edge. An IAO charge is an atom's charge in our DFT code's intrinsic atomic orbitals. A distortion includes any shift of whole layers against each other, which so small a cell can exaggerate.", "band_edges_eV": {"HSE06": {"monoclinic ZrO₂": {"valence": 0.0, "conduction": 5.21}, "amorphous SiO₂": {"valence": -0.54, "conduction": 6.94}}, "HISS": {"monoclinic ZrO₂": {"valence": 0.0, "conduction": 6.04}, "amorphous SiO₂": {"valence": -0.62, "conduction": 7.93}}, "TASK": {"monoclinic ZrO₂": {"valence": 0.0, "conduction": 4.91}, "amorphous SiO₂": {"valence": -0.45, "conduction": 8.05}}, "r²SCAN": {"monoclinic ZrO₂": {"valence": 0.0, "conduction": 4.15}, "amorphous SiO₂": {"valence": -0.39, "conduction": 5.97}}, "G₀W₀ from HSE06, in the bulk crystal, on HSE06's scale, with no like correction to the defect's levels": {"known_error": "G₀W₀'s edges aren't shown to be better than the hybrids'. It has no vertex terms or vibrations, its gap of Si is 1.41 eV, or 26% over the 1.12 measured at room temperature, and a start from r²SCAN made seven crystals' gaps 6 to 15% narrower.", "monoclinic ZrO₂": {"valence": -0.73, "conduction": 5.27}}}, "lowest held charges as the Fermi level rises through the gap of monoclinic ZrO₂": {"HSE06": ["+1", "−1"], "HISS": ["+1", "−1"], "TASK": ["+1", "−1"], "r²SCAN": ["+1", "−1"]}, "charge_transition_levels": [{"charges": "+1/0", "eV": {"HSE06": 5.01, "HISS": 5.74, "TASK": 4.73, "r²SCAN": 4.21}, "against monoclinic ZrO₂": {"in the gap": ["HSE06", "HISS", "TASK"], "over the conduction edge": ["r²SCAN"]}, "in_HSE06": {"both_charges_can_be_the_lowest": false, "mass_weighted_distortion_angstrom_root_u": 2.5, "from the edges of monoclinic ZrO₂, eV": {"over_valence": 5.01, "under_conduction": 0.2}, "from the edges of amorphous SiO₂, eV": {"over_valence": 5.55, "under_conduction": 1.92}, "at the fixed atoms of charge 0": {"vertical_level_eV": 4.01, "relaxation_energy_eV": 1.01}, "eV in a cell of twice the area": 5.03}}, {"charges": "+1/−1", "eV": {"HSE06": 4.25, "HISS": 4.92, "TASK": 3.74, "r²SCAN": 3.47}, "against monoclinic ZrO₂": {"in the gap": ["HSE06", "HISS", "TASK", "r²SCAN"]}, "in_HSE06": {"both_charges_can_be_the_lowest": true, "mass_weighted_distortion_angstrom_root_u": 6.3, "note": "The two charges differ in their bonds, so the distortion and any relaxation energy include that rebonding, which may have a barrier.", "from the edges of monoclinic ZrO₂, eV": {"over_valence": 4.25, "under_conduction": 0.96}, "from the edges of amorphous SiO₂, eV": {"over_valence": 4.78, "under_conduction": 2.69}, "eV in a cell of twice the area": 4.25}}, {"charges": "0/−1", "eV": {"HSE06": 3.48, "HISS": 4.11, "TASK": 2.75, "r²SCAN": 2.73}, "against monoclinic ZrO₂": {"in the gap": ["HSE06", "HISS", "TASK", "r²SCAN"]}, "in_HSE06": {"both_charges_can_be_the_lowest": false, "mass_weighted_distortion_angstrom_root_u": 5.0, "note": "The two charges differ in their bonds, so the distortion and any relaxation energy include that rebonding, which may have a barrier.", "from the edges of monoclinic ZrO₂, eV": {"over_valence": 3.48, "under_conduction": 1.73}, "from the edges of amorphous SiO₂, eV": {"over_valence": 4.02, "under_conduction": 3.46}, "at the fixed atoms of charge −1": {"vertical_level_eV": 0.68, "relaxation_energy_eV": 2.8}, "eV in a cell of twice the area": 3.47}}], "U = E(q+1) + E(q−1) − 2E(q), in eV, by q": {"0": {"HSE06": -1.53, "HISS": -1.64, "TASK": -1.98, "r²SCAN": -1.48}}, "charge_states": [{"charge": "+1", "formation_energy_eV": {"HSE06": -3.76, "HISS": -4.45, "r²SCAN": -2.96}, "in_HSE06": {"net_spin_moment_mu_B": 0, "atoms": [{"atom": "H268", "bonds_angstrom": {"O241": 0.964}, "iao_charge": 0.41}], "new_bonds_angstrom": {"O241–H268": 0.96}, "largest_move_of_a_host_atom_angstrom": {"within 5 Å": 0.2, "beyond": 0.06}, "included_correction_for_periodic_images_eV": 0.04, "near_atoms_angstrom": {"H268": [-0.17, -0.02, -0.08], "O241": [0.18, -0.01, -0.98], "O245": [0.77, -1.8, 0.86], "Zr47": [1.2, -1.91, -1.13], "O244": [-1.82, 1.74, -0.4], "Zr42": [-0.29, 1.81, -1.95], "O197": [1.72, 0.29, 2.11], "Si155": [0.98, -1.15, 2.32], "O199": [-0.47, -0.94, 2.98], "O129": [-0.62, -2.65, -1.93], "O141": [-3.35, -1.06, -0.47], "O233": [0.0, 3.53, -0.61], "O122": [1.65, 2.19, -2.33], "Si189": [-2.18, 2.85, 0.75], "O117": [2.38, -0.92, -2.65], "O138": [3.23, -1.75, -0.25], "O92": [0.09, 0.7, -3.66]}}, "change of HSE06's formation energy in a cell of twice the area, eV": 0.0, "higher_forms_without_the_electronic_search": {"r²SCAN": [{"eV_higher": 0.82, "net_spin_moment_mu_B": 0, "new_bonds_angstrom": {"O191–H268": 0.97}}, {"eV_higher": 1.04, "net_spin_moment_mu_B": 0, "new_bonds_angstrom": {"O121–H268": 0.99}}, {"eV_higher": 1.79, "net_spin_moment_mu_B": 0, "new_bonds_angstrom": {"Zr38–H268": 2.34, "O114–H268": 1.0}}]}}, {"charge": "0", "formation_energy_eV": {"HSE06": 1.26, "HISS": 1.29, "r²SCAN": 1.25}, "in_HSE06": {"net_spin_moment_mu_B": 1, "atoms": [{"atom": "H268", "bonds_angstrom": {"O241": 0.963}, "iao_charge": 0.4}, {"atom": "Zr42", "bonds_angstrom": {"O92": 2.083, "O122": 2.089, "O241": 2.16, "O244": 2.178, "O114": 2.215, "O233": 2.241, "O109": 2.309}, "iao_charge": 1.45, "iao_charge_in_the_clean_stack": 1.59}, {"atom": "Zr49", "bonds_angstrom": {"O191": 1.961, "O124": 2.079, "O114": 2.079, "O141": 2.113, "O244": 2.259, "O108": 2.362}, "iao_charge": 1.5, "iao_charge_in_the_clean_stack": 1.62}], "new_bonds_angstrom": {"O241–H268": 0.96}, "largest_move_of_a_host_atom_angstrom": {"within 5 Å": 0.25, "beyond": 0.07}, "hirshfeld_spins": {"Zr42": 0.34, "Zr49": 0.26, "Zr33": 0.06}, "hyperfine_couplings_MHz": [{"atom": "Zr42", "isotope": "Zr-91", "isotropic": 45.9, "principal_values": [22.3, 51.7, 63.7]}, {"atom": "Zr49", "isotope": "Zr-91", "isotropic": 33.1, "principal_values": [13.0, 36.4, 49.9]}, {"atom": "O114", "isotope": "O-17", "isotropic": 0.7, "principal_values": [-10.5, 5.0, 7.7]}, {"atom": "Zr33", "isotope": "Zr-91", "isotropic": 8.3, "principal_values": [6.7, 7.9, 10.4]}], "localised_orbitals": [{"eV": 4.41, "spin": "up", "filling": 1.0, "share_on_the_near_atoms": 0.48, "largest_shares": {"Zr42": 0.28, "Zr49": 0.21, "O114": 0.08, "O241": 0.05}}], "included_correction_for_periodic_images_eV": 0.0, "near_atoms_angstrom": {"H268": [0.0, 0.0, 0.0], "O241": [0.37, 0.01, -0.89], "O245": [0.77, -1.86, 0.89], "Zr47": [1.22, -1.91, -1.12], "O244": [-1.86, 1.76, -0.37], "Zr42": [-0.36, 1.75, -1.95], "O197": [1.73, 0.23, 2.14], "Si155": [0.97, -1.21, 2.34], "O199": [-0.47, -0.96, 3.0], "O129": [-0.6, -2.64, -1.94], "O141": [-3.33, -1.13, -0.49], "O233": [-0.03, 3.51, -0.61], "O122": [1.66, 2.14, -2.33], "O138": [3.24, -1.77, -0.23], "Si189": [-2.2, 2.89, 0.75], "O117": [2.4, -0.93, -2.67], "O92": [0.08, 0.69, -3.69], "Zr49": [-3.41, 0.67, -1.59], "O114": [-2.26, 1.58, -3.07], "O108": [-2.92, -1.07, -3.11], "O109": [-0.6, 3.65, -3.23], "O191": [-4.28, 2.38, -1.17], "O124": [-5.23, 0.03, -2.37]}}, "change of HSE06's formation energy in a cell of twice the area, eV": 0.01, "higher_forms_without_the_electronic_search": {"r²SCAN": [{"eV_higher": 0.77, "net_spin_moment_mu_B": 1, "new_bonds_angstrom": {"O191–H268": 0.97}}, {"eV_higher": 0.93, "net_spin_moment_mu_B": 1, "new_bonds_angstrom": {"O121–H268": 0.99}}]}}, {"charge": "−1", "formation_energy_eV": {"HSE06": 4.74, "HISS": 5.4, "r²SCAN": 3.98}, "in_HSE06": {"net_spin_moment_mu_B": 0, "atoms": [{"atom": "H268", "bonds_angstrom": {"Zr42": 1.982, "Zr49": 1.994}, "bond_angles_degrees": [108.0], "iao_charge": -0.28}], "new_bonds_angstrom": {"Zr42–H268": 1.98, "Zr49–H268": 1.99}, "largest_move_of_a_host_atom_angstrom": {"within 5 Å": 0.54, "beyond": 0.14}, "localised_orbitals": [{"eV": 1.24, "spin": "both", "filling": 1.0, "share_on_the_near_atoms": 0.92, "largest_shares": {"H268": 0.43, "O241": 0.14, "O114": 0.07}}], "included_correction_for_periodic_images_eV": 0.04, "near_atoms_angstrom": {"O241": [0.67, 0.11, -0.81], "H268": [-1.47, -0.04, -1.67], "Zr47": [1.16, -1.73, -0.99], "O245": [0.77, -1.95, 0.99], "Zr42": [-0.27, 1.54, -1.75], "O244": [-1.91, 1.81, -0.35], "O197": [1.75, 0.19, 2.22], "Si155": [0.96, -1.23, 2.4], "O199": [-0.48, -0.98, 3.05], "O129": [-0.58, -2.61, -1.94], "O233": [-0.01, 3.46, -0.59], "O141": [-3.35, -1.17, -0.5], "O122": [1.66, 2.18, -2.36], "O138": [3.23, -1.76, -0.22], "O92": [0.09, 0.66, -3.65], "Si189": [-2.22, 2.95, 0.75], "Zr49": [-3.35, 0.63, -1.62], "O117": [2.45, -0.94, -2.72]}}, "change of HSE06's formation energy in a cell of twice the area, eV": 0.0, "higher_forms_without_the_electronic_search": {"r²SCAN": [{"eV_higher": 0.21, "net_spin_moment_mu_B": 0, "new_bonds_angstrom": {"Zr33–H268": 2.1, "Zr39–H268": 1.98, "Zr49–H268": 2.15}}, {"eV_higher": 0.57, "net_spin_moment_mu_B": 0, "new_bonds_angstrom": {"Zr42–H268": 1.92, "Zr48–H268": 1.83}}, {"eV_higher": 0.78, "net_spin_moment_mu_B": 0, "new_bonds_angstrom": {"Zr34–O121": 2.28, "Zr38–H268": 1.95, "Zr44–O248": 2.45, "Zr44–H268": 1.99, "Zr48–H268": 2.32, "O133–Si171": 1.64}, "broken_bonds_angstrom": {"Zr43–O133": 2.9, "Zr44–O149": 2.85, "Si171–O248": 2.62}}, {"eV_higher": 0.83, "net_spin_moment_mu_B": 0, "new_bonds_angstrom": {"Zr44–H268": 2.05, "Si171–H268": 1.56}}]}}], "agreement_of_the_functionals": {"formation_energies_of_one_sign": "3 of 3"}, "run_times": ["r²SCAN relaxation in our DFT code, 24 runs (267 to 268 atoms): 86 to 3,463 s each on 16 vCPUs (AMD EPYC, AMD EPYC 9755, Intel Xeon, Intel Xeon 6975P-C).", "search of the defect's forms with the learned potential PET-MAD, 2 runs (268 atoms): 320 to 479 s each on 16 vCPUs (AMD EPYC).", "r²SCAN single point with a search for lower states in our DFT code, 4 runs (267 to 268 atoms): 264 to 698 s each on 16 vCPUs (AMD EPYC, Intel Xeon).", "r²SCAN rough single points on the proposed forms in our DFT code, 5 runs (268 atoms): 73 to 302 s each on 16 vCPUs (AMD EPYC, Intel Xeon).", "relaxations with a learned potential, and not DFT, 6 runs (268 atoms): 5 to 21 s each on one shared H100.", "HSE06 relaxation in our DFT code, 3 runs (267 to 268 atoms): 493 to 714 s each on 16 vCPUs (AMD EPYC, Intel Xeon 6975P-C).", "HSE06 single point with a search for lower states in our DFT code, 6 runs (267 to 268 atoms): 864 to 1,900 s each on 32 vCPUs (AMD EPYC, AMD EPYC 9755, Intel Xeon).", "HSE06 relaxation in our DFT code (268 atoms): 625 s on 32 vCPUs (AMD EPYC).", "HISS single point with a search for lower states in our DFT code, 3 runs (268 atoms): 1,024 to 1,807 s each on 32 vCPUs (AMD EPYC, Intel Xeon).", "HISS single point with a search for lower states in our DFT code (267 atoms): 72 s on one H100.", "TASK single point with a search for lower states in our DFT code, 4 runs (267 to 268 atoms): 221 to 860 s each on 16 vCPUs (AMD EPYC, Intel Xeon).", "HSE06 relaxation in our DFT code (534 atoms): 2,003 s on 60 vCPUs (Intel Xeon).", "HSE06 relaxation in our DFT code, 3 runs (535 atoms): 44 to 111 s each on one H100."]}